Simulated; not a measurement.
{"subject": "A step of wet etching: the Ge–Ge bond of GeH₂F–GeH₃, attacked in water by OH⁻, with 3 further water molecules", "context": "The cluster is a free molecule that stands for one site of germanium, with no lattice to hold it. The etchant is met in TMAH, KOH and ammonia baths. Clusters and etchants are crossed systematically, so this needn't be a workable etch, and one step's rate isn't a film's etch rate.", "cluster_smiles": "[F][GeH2:1][GeH3:2]", "etchant_smiles": "[OH-:3]", "numbered_atoms": "1 is the centre, 2 leaves it, and 3 or an atom like it attacks. Protons on N, O, S and halogens are free to move, so the names are of the starting forms.", "total_charge": -1, "method": {"search": "A learned potential (OrbMol-v2), with a correction for the solvent that we fitted to DFT, searched at random for the complexes, intermediates and saddles, with protons passing directly or by way of the other molecules. It kept only paths on which the named etchant breaks the named bond, though a water may bind the centre too, and which leave the cluster's other bonds whole. So an attack by another of the molecules, on another bond or on a capping group may be faster. Most of that search ran on a quicker network that we taught to copy the potential, which then refined the lowest. All structures are closed shells, so no path by way of radicals, or of the solid's own electrons and holes, was searched.", "structures_and_vibrations": "B3LYP-D4 in PySCF, in a C-PCM continuum of water with SMD's radii (but at least 2 Å for metals), then converged the lowest candidates, followed each saddle downhill to both its ends by relaxations in short steps, and gave the vibrations, by differences of its forces. Its basis is def2-SVP on H to F, and def2-TZVP on heavier atoms without the main groups' f functions, with diffuse functions on N, chalcogens and halogens. Every structure, vibration and energy here is from DFT or beyond. ", "energies": "Final energies are single points by PySCF, in the def2-TZVPD basis with density fitting, in SMD's continuum of water at 25 °C, with SMD18's radii for Br and I and at least 2 Å for each metal. Elements past Kr have def2's scalar-relativistic core potentials, and there is no other relativity, no spin–orbit coupling and no counterpoise correction. The second continuum is C-PCM, with 1.2 times the van der Waals radii (1.32 Å for H, and at least 2.4 Å for metals) and no surface tensions. The values in a vacuum are on the same structures. There most ions with two or more negative charges don't bind their last electrons, which only the basis holds in. CCSD(T) is a composite estimate of its basis limit in a vacuum, with ωB97M-V's solvation energy added: Hartree–Fock in quadruple zeta, MP2's correlation extrapolated from triple and quadruple zeta (both by PySCF), and Psi4's DLPNO-CCSD(T) less its local MP2 in triple zeta, with its normal cut-offs, but for a tight one on pairs and looser ones on triples. The bases are jun-cc-pV(n+d)Z for H, B to F and Al to Cl, cc-pwCVnZ for the d block, and aug-cc-pwCVnZ less its highest diffuse shell for the heavier p block, with core potentials from Cu on. The d block's outer cores and the heavier p block's d shells are correlated, and other cores are frozen. On 14 small reactions of ours, the local approximation was 0.014 eV (0.6% of their mean size) from canonical CCSD(T) on average, and at most 0.04 eV (3%), and bound every complex a little too weakly.", "charges_and_bond_orders": "Charges, Wiberg's bond orders (both in intrinsic atomic orbitals) and frontier levels are ωB97M-V's in SMD. Atoms are numbered by their lines in that point's own structure, and angles are in degrees.", "free_energies": "A free energy adds to each method's energy the zero-point and thermal terms of a rigid rotor and harmonic oscillator, with Grimme's free-rotor entropy for soft modes, at 1 mol/L. Each state is the lowest arrangement that was found for it, with no symmetry number or entropy of conformers, so values are for one bond. Changes of conformer and of hydrogen bonds, the moves of protons away from an intermediate's centre or within the reactants' and products' complexes, and a metal's uptake of water are all taken to be fast.", "barriers_and_rates": "The barrier is the largest rise in free energy along the path, from the separate reactants, their complex, or any intermediate that is reached before that rise's top. B3LYP-D4, with estimated thermal terms, judges which minima off the path are so reached. But where such a minimum seemed deep enough to raise the barrier, and its way in lay within about 30 kJ/mol of that top, ωB97M-V at 25 °C settles it for all methods. Every method's barrier is along the path that is lowest by ωB97M-V, which needn't be its own lowest. Rates are Eyring's, with no tunnelling or recrossing. The continuum is that of pure water at 25 °C at every temperature, which is a rough stand-in for a hot or concentrated bath, and its own entropy is counted in the energy. Bringing molecules together costs a gas's entropy here, so a barrier from the separate reactants probably grows too fast with temperature, by roughly 15 kJ/mol in 100 K, and these rates give no reliable activation energy."}, "known_errors": "These calculations missed their check against measurements, in every method. On 31 measured rates of molecules in water, ωB97M-V's barriers are 13 kJ/mol (17%) off on average, which is over a hundredfold in rate. It orders 49 of 53 clearly different pairs of molecules' rates rightly, but its differences are about as far off as the measured ones are large. Against 19 etch rates of Si, Ge and their compounds, each taken as one site's barrier, it's 27 kJ/mol (30%) off, and orders only 16 of 21 clear pairs rightly, so it doesn't predict selectivities. Its 22 activation energies are 30 kJ/mol (51%) too low on average. No molecule tested an oxidation, fluoride's attack on Si, or any bond of Si or Ge but Si–O, and nothing tested HfO₂, ZrO₂, a low-k film or any III–V compound but AlN. For bonds of Ge, ωB97M-V rightly makes SiGe slower than Si in TMAH, but with a barrier 40 kJ/mol (46%) too high. That of Ge in H₂O₂ is 57 (83%) too high, which wrongly makes it slower than Si there, though it really etches far faster. Water's own path also runs in such a bath, so a barrier above water's doesn't mean that this etchant slows the step. In our own tests, three new searches in place of the one, with an earlier and less thorough way of following them up, moved 102 barriers by 4 kJ/mol (6%) on average, 13 of them by over 10, and by at most 26. Converging and vibrating the structures again in a triple-zeta basis on every atom moved 21 smaller cases' barriers by 1.2 kJ/mol (1.4%) on average, and by at most 4. The forces leave out the grid's response. Adding it, on a finer grid, moved 34 structures' free energies by 0.3 kJ/mol on average (0.4% of a typical barrier), and by at most 3.", "separate_reactants": {"about": "The zero of every level is the cluster alone at 1 mol/L, and the etchant together with its waters at 1 mol/L, each in the continuum.", "cluster": {"centre": "Ge2", "centre's_charge": 0.77, "centre's_neighbours": [{"atoms": "Ge2–Ge3", "group": "GeH₃, which leaves", "length_ang": 2.436, "bond_order": 0.97, "charge": 0.28}, {"atoms": "Ge2–F1", "group": "F", "length_ang": 1.819, "bond_order": 0.58, "charge": -0.62, "hydrogen_bonds_accepted": 0, "angle_from_the_leaving_atom": 106}, {"atoms": "Ge2–H4", "group": "H", "length_ang": 1.54, "bond_order": 0.94, "charge": -0.1, "angle_from_the_leaving_atom": 116}, {"atoms": "Ge2–H5", "group": "H", "length_ang": 1.54, "bond_order": 0.94, "charge": -0.1, "angle_from_the_leaving_atom": 116}], "highest_filled_eV": -9.987, "lowest_empty_eV": 1.102}, "etchant_with_its_waters": {"molecules": "OH⁻ + 3 H₂O", "highest_filled_eV": -9.85}}, "mechanism": "associative: the centre takes a new group, and the bond breaks afterwards", "lowest_path_found": [{"point": "the reactants' complex", "molecules": "Ge₂H₅F + OH⁻ + 3 H₂O", "free_energy_at_25_C_kJ_per_mol": {"ωB97M-V": 33.8, "PBE0-D3(BJ)": 34.7, "r²SCAN-D4": 32.1, "LC-ωPBE-D3(BJ)": 37.3, "ωB97M-V in C-PCM": 44.3}, "energy_without_thermal_terms_by_ωB97M-V_kJ_per_mol": -27.0, "centre": "Ge2", "centre's_charge": 0.75, "centre's_neighbours": [{"atoms": "Ge2–Ge3", "group": "GeH₃, which leaves", "length_ang": 2.436, "bond_order": 0.97, "charge": 0.28}, {"atoms": "Ge2–F1", "group": "F", "length_ang": 1.836, "bond_order": 0.56, "charge": -0.58, "hydrogen_bonds_accepted": 2, "angle_from_the_leaving_atom": 106}, {"atoms": "Ge2–H8", "group": "H", "length_ang": 1.538, "bond_order": 0.95, "charge": -0.09, "angle_from_the_leaving_atom": 117}, {"atoms": "Ge2–H9", "group": "H", "length_ang": 1.538, "bond_order": 0.95, "charge": -0.09, "angle_from_the_leaving_atom": 117}]}, {"point": "held point 1", "what": "No lower saddle was found for this part, in which Ge2–O6 forms. In its place this is the structure relaxed with Ge2–O6 held apart, from which DFT falls to the bonded side when it's let go.", "force_left_on_that_bond_eV_per_ang": 0.09, "free_energy_at_25_C_kJ_per_mol": {"ωB97M-V": 30.2, "PBE0-D3(BJ)": 31.0, "r²SCAN-D4": 29.0, "LC-ωPBE-D3(BJ)": 30.8, "ωB97M-V in C-PCM": 32.6}, "energy_without_thermal_terms_by_ωB97M-V_kJ_per_mol": -19.8, "note": "By ωB97M-V, with the thermal terms, it lies under a neighbouring minimum, and so is no barrier from that side.", "centre": "Ge2", "centre's_charge": 0.74, "centre's_neighbours": [{"atoms": "Ge2–Ge3", "group": "GeH₃, which leaves", "length_ang": 2.435, "bond_order": 0.97, "charge": 0.27}, {"atoms": "Ge2–F1", "group": "F", "length_ang": 1.825, "bond_order": 0.57, "charge": -0.62, "hydrogen_bonds_accepted": 0, "angle_from_the_leaving_atom": 104}, {"atoms": "Ge2–O6", "group": "OH", "length_ang": 3.457, "bond_order": 0.03, "charge": -0.93, "hydrogen_bonds_accepted": 3, "angle_from_the_leaving_atom": 79}, {"atoms": "Ge2–H8", "group": "H", "length_ang": 1.537, "bond_order": 0.94, "charge": -0.09, "angle_from_the_leaving_atom": 117}, {"atoms": "Ge2–H9", "group": "H", "length_ang": 1.538, "bond_order": 0.94, "charge": -0.09, "angle_from_the_leaving_atom": 116}]}, {"point": "intermediate 1", "what": "an adduct", "molecules": "Ge₂H₆OF⁻ + 3 H₂O", "free_energy_at_25_C_kJ_per_mol": {"ωB97M-V": -5.1, "PBE0-D3(BJ)": 1.1, "r²SCAN-D4": -4.5, "LC-ωPBE-D3(BJ)": -0.7, "ωB97M-V in C-PCM": -14.2}, "energy_without_thermal_terms_by_ωB97M-V_kJ_per_mol": -77.0, "centre": "Ge2", "centre's_charge": 0.71, "centre's_neighbours": [{"atoms": "Ge2–Ge3", "group": "GeH₃, which leaves", "length_ang": 2.432, "bond_order": 0.96, "charge": 0.23}, {"atoms": "Ge2–F1", "group": "F", "length_ang": 2.178, "bond_order": 0.25, "charge": -0.71, "hydrogen_bonds_accepted": 1, "angle_from_the_leaving_atom": 84}, {"atoms": "Ge2–O7", "group": "OH", "length_ang": 1.954, "bond_order": 0.54, "charge": -0.91, "hydrogen_bonds_accepted": 1, "angle_from_the_leaving_atom": 98}, {"atoms": "Ge2–H8", "group": "H", "length_ang": 1.534, "bond_order": 0.93, "charge": -0.11, "angle_from_the_leaving_atom": 122}, {"atoms": "Ge2–H9", "group": "H", "length_ang": 1.54, "bond_order": 0.93, "charge": -0.11, "angle_from_the_leaving_atom": 118}]}, {"point": "held point 2", "what": "No lower saddle was found for this part, in which Ge2–Ge3 breaks. In its place this is the structure relaxed with Ge2–Ge3 held apart, from which DFT falls to the bonded side when it's let go.", "force_left_on_that_bond_eV_per_ang": 0.07, "free_energy_at_25_C_kJ_per_mol": {"ωB97M-V": 64.8, "PBE0-D3(BJ)": 71.8, "r²SCAN-D4": 66.2, "LC-ωPBE-D3(BJ)": 88.7, "ωB97M-V in C-PCM": 57.2}, "energy_without_thermal_terms_by_ωB97M-V_kJ_per_mol": -3.9, "centre": "Ge2", "centre's_charge": 1.23, "centre's_neighbours": [{"atoms": "Ge2–Ge3", "group": "GeH₃, which leaves", "length_ang": 3.998, "bond_order": 0.05, "charge": -0.42}, {"atoms": "Ge2–F1", "group": "F", "length_ang": 1.804, "bond_order": 0.58, "charge": -0.61, "hydrogen_bonds_accepted": 0, "angle_from_the_leaving_atom": 171}, {"atoms": "Ge2–O4", "group": "OH", "length_ang": 1.787, "bond_order": 0.79, "charge": -0.86, "hydrogen_bonds_accepted": 1, "angle_from_the_leaving_atom": 76}, {"atoms": "Ge2–H8", "group": "H", "length_ang": 1.525, "bond_order": 0.91, "charge": -0.1, "angle_from_the_leaving_atom": 69}, {"atoms": "Ge2–H9", "group": "H", "length_ang": 1.524, "bond_order": 0.92, "charge": -0.09, "angle_from_the_leaving_atom": 85}]}, {"point": "intermediate 2", "what": "an intermediate with the bond broken and a new group on the centre", "molecules": "GeH₃OF + GeH₃⁻ + 3 H₂O", "free_energy_at_25_C_kJ_per_mol": {"ωB97M-V": 56.2, "PBE0-D3(BJ)": 61.2, "r²SCAN-D4": 55.9, "LC-ωPBE-D3(BJ)": 77.1, "ωB97M-V in C-PCM": 49.5}, "energy_without_thermal_terms_by_ωB97M-V_kJ_per_mol": -5.5, "centre": "Ge2", "centre's_charge": 1.24, "centre's_neighbours": [{"atoms": "Ge2–Ge3", "group": "GeH₃, which leaves", "length_ang": 4.309, "bond_order": 0, "charge": -0.38}, {"atoms": "Ge2–F1", "group": "F", "length_ang": 1.809, "bond_order": 0.57, "charge": -0.58, "hydrogen_bonds_accepted": 1, "angle_from_the_leaving_atom": 94}, {"atoms": "Ge2–O4", "group": "OH", "length_ang": 1.784, "bond_order": 0.81, "charge": -0.85, "hydrogen_bonds_accepted": 1, "angle_from_the_leaving_atom": 45}, {"atoms": "Ge2–H8", "group": "H", "length_ang": 1.526, "bond_order": 0.92, "charge": -0.09, "angle_from_the_leaving_atom": 73}, {"atoms": "Ge2–H9", "group": "H", "length_ang": 1.523, "bond_order": 0.93, "charge": -0.08, "angle_from_the_leaving_atom": 152}]}, {"point": "saddle 1", "what": "Between the two ends of its descents, H13 moves from O4 to Ge3.", "unstable_mode_per_cm": "1360i", "that_mode_mostly_changes": ["O4–H13", "Ge3–H13"], "free_energy_at_25_C_kJ_per_mol": {"ωB97M-V": 78.1, "PBE0-D3(BJ)": 75.5, "r²SCAN-D4": 63.3, "LC-ωPBE-D3(BJ)": 88.1, "ωB97M-V in C-PCM": 63.2}, "energy_without_thermal_terms_by_ωB97M-V_kJ_per_mol": 31.3, "centre": "Ge2", "centre's_charge": 1.21, "centre's_neighbours": [{"atoms": "Ge2–Ge3", "group": "GeH₄, which leaves", "length_ang": 4.149, "bond_order": 0, "charge": -0.09}, {"atoms": "Ge2–F1", "group": "F", "length_ang": 1.811, "bond_order": 0.57, "charge": -0.62, "hydrogen_bonds_accepted": 0, "angle_from_the_leaving_atom": 106}, {"atoms": "Ge2–O4", "group": "O", "length_ang": 1.761, "bond_order": 0.88, "charge": -0.9, "hydrogen_bonds_accepted": 3, "angle_from_the_leaving_atom": 43}, {"atoms": "Ge2–H8", "group": "H", "length_ang": 1.532, "bond_order": 0.91, "charge": -0.11, "angle_from_the_leaving_atom": 146}, {"atoms": "Ge2–H9", "group": "H", "length_ang": 1.533, "bond_order": 0.9, "charge": -0.12, "angle_from_the_leaving_atom": 71}], "other_changing_bonds": [{"atoms": "Ge3–H13", "length_ang": 1.81, "bond_order": 0.59}, {"atoms": "O4–H13", "length_ang": 1.283, "bond_order": 0.35}], "other_imaginary_modes_counted_as_real_per_cm": ["56i", "23i"]}, {"point": "the products' complex", "molecules": "GeH₄O₂F⁻ + GeH₄ + 2 H₂O", "free_energy_at_25_C_kJ_per_mol": {"ωB97M-V": -12.5, "PBE0-D3(BJ)": 4.8, "r²SCAN-D4": -9.4, "LC-ωPBE-D3(BJ)": -5.7, "ωB97M-V in C-PCM": -23.4}, "energy_without_thermal_terms_by_ωB97M-V_kJ_per_mol": -73.7, "centre": "Ge2", "centre's_charge": 1.19, "centre's_neighbours": [{"atoms": "Ge2–Ge3", "group": "GeH₄, which leaves", "length_ang": 4.783, "bond_order": 0, "charge": 0.39}, {"atoms": "Ge2–F1", "group": "F", "length_ang": 1.987, "bond_order": 0.37, "charge": -0.73, "hydrogen_bonds_accepted": 0}, {"atoms": "Ge2–O6", "group": "OH", "length_ang": 1.931, "bond_order": 0.55, "charge": -0.89, "hydrogen_bonds_accepted": 1}, {"atoms": "Ge2–O7", "group": "OH", "length_ang": 1.842, "bond_order": 0.67, "charge": -0.86, "hydrogen_bonds_accepted": 1}, {"atoms": "Ge2–H8", "group": "H", "length_ang": 1.538, "bond_order": 0.89, "charge": -0.15}, {"atoms": "Ge2–H9", "group": "H", "length_ang": 1.535, "bond_order": 0.89, "charge": -0.15}]}], "barrier": {"at_25_C_kJ_per_mol": {"ωB97M-V": 83.2, "PBE0-D3(BJ)": 75.5, "r²SCAN-D4": 70.8, "LC-ωPBE-D3(BJ)": 89.4, "ωB97M-V in C-PCM": 77.4}, "range_over_the_methods_kJ_per_mol": 18.6, "that_range_as_percent_of_ωB97M-V's_barrier": 22, "by_ωB97M-V_it_runs": "from intermediate 1 to saddle 1", "its_parts_by_ωB97M-V_kJ_per_mol": {"energy_in_a_vacuum": 81.3, "the_continuum": 26.9, "zero_point_energy": -20.2, "thermal_enthalpy": 0.5, "minus_T_times_entropy": -5.4}, "the_same_rise_by_the_structures'_B3LYP-D4_kJ_per_mol": 79.7}, "rates": [{"celsius": 25, "barrier_by_ωB97M-V_kJ_per_mol": 83.2, "log10_of_the_rate_per_second_with_1_mol_per_L_of_etchant": {"ωB97M-V": -1.8, "PBE0-D3(BJ)": -0.4, "r²SCAN-D4": 0.4, "LC-ωPBE-D3(BJ)": -2.9, "ωB97M-V in C-PCM": -0.8}, "log10_of_the_dilute_rate_constant_from_the_separate_reactants_by_ωB97M-V_L_per_mol_s": -0.9}, {"celsius": 80, "barrier_by_ωB97M-V_kJ_per_mol": 87.7, "log10_of_the_rate_per_second_with_1_mol_per_L_of_etchant": {"ωB97M-V": -0.1, "PBE0-D3(BJ)": 0.3, "r²SCAN-D4": 1.5, "LC-ωPBE-D3(BJ)": -1.8, "ωB97M-V in C-PCM": 1.5}}], "net_reaction": {"about": "That bond's reaction with the neutral reagent, between separate molecules in the continuum with no explicit water, each at 1 mol/L but for water, which is pure. Against eight measured equilibria, ωB97M-V's net reactions are 28 kJ/mol (109%) too favourable for the four in which HF replaces a borate's OH, and 6 (47%) off on average for the rest.", "smiles": "O + [F][GeH2][GeH3] >> [GeH4] + [OH][GeH2][F]", "free_energy_at_25_C_kJ_per_mol": {"ωB97M-V": -16.2, "PBE0-D3(BJ)": -5.4, "r²SCAN-D4": -16.0, "LC-ωPBE-D3(BJ)": -13.4, "CCSD(T)": -12.3, "ωB97M-V in C-PCM": -18.1}, "energy_without_thermal_terms_by_ωB97M-V_kJ_per_mol": -1.9}, "other_saddles_or_held_points": {"about": "These are the structures' own B3LYP-D4 energies, with no thermal terms, above the reactants' complex. None is on the paths above.", "list": [{"between": ["intermediate 2", "an intermediate with the bond broken and a new group on the centre"], "is_a_saddle": false, "energy_kJ_per_mol": 44.9, "changing_bonds_ang": ["Ge–O 3.46"]}, {"between": ["the products' complex", "an intermediate with the bond broken and a new group on the centre"], "is_a_saddle": true, "energy_kJ_per_mol": 60.1, "changing_bonds_ang": ["Ge–H 1.82", "O–H 1.28"]}]}, "starts_in_the_search": 9062, "series": ["Ge–GeH₃, with H or F on the centre, in which what changes is the number of F groups on the centre", "GeH₂F–GeH₃ with each etchant"], "structures_ang": {"the separate cluster": ["F -2.134 0.991 0.185", "Ge -0.422 1.012 -0.432", "Ge 0.600 -1.042 0.387", "H 0.129 2.326 0.151", "H -0.617 1.112 -1.956", "H 2.052 -1.108 -0.118", "H -0.192 -2.250 -0.141", "H 0.583 -1.040 1.926"], "the reactants' complex": ["F 0.200 -0.255 -2.399", "Ge -1.069 -1.531 -2.039", "Ge -1.469 -1.419 0.361", "O 2.291 -0.138 -0.379", "O 1.152 1.718 1.103", "O -0.338 2.252 -1.002", "O 0.371 0.522 3.280", "H -0.386 -2.804 -2.568", "H -2.224 -1.084 -2.950", "H -2.564 -2.449 0.695", "H -0.177 -1.768 1.116", "H -1.946 -0.008 0.735", "H 1.881 0.583 0.202", "H 1.665 -0.231 -1.116", "H 1.776 2.433 1.291", "H -0.197 1.467 -1.557", "H 0.232 2.078 -0.184", "H 0.119 -0.364 2.980", "H 0.682 0.998 2.433"], "held point 1": ["F 0.300 2.257 -3.399", "Ge 0.314 1.346 -1.818", "Ge -1.744 2.025 -0.708", "O 0.387 -2.350 2.975", "O 2.938 -0.599 0.344", "O 0.424 -0.614 1.027", "O -1.442 -1.737 -0.409", "H 0.411 -0.112 -2.295", "H 1.624 1.834 -1.175", "H -1.922 3.543 -0.905", "H -2.942 1.285 -1.329", "H -1.657 1.710 0.795", "H -0.440 -2.842 2.865", "H 1.959 -0.586 0.623", "H 3.382 -1.126 1.024", "H 0.379 -1.659 2.229", "H 0.114 0.253 1.325", "H -1.370 -1.358 -1.297", "H -0.715 -1.270 0.128"], "intermediate 1": ["F -0.533 -2.403 0.848", "Ge -0.645 -1.128 -0.914", "Ge 1.686 -0.665 -0.396", "O -0.866 1.945 1.688", "O -0.274 2.384 -1.048", "O -0.640 -0.660 2.753", "O -0.865 0.132 -2.391", "H -1.800 -0.472 -0.146", "H -0.971 -2.418 -1.688", "H 2.496 -1.978 -0.305", "H 2.344 0.216 -1.484", "H 1.836 0.068 0.953", "H -0.754 1.008 1.960", "H -0.641 1.989 0.733", "H 0.687 2.494 -1.115", "H -0.583 -1.363 2.042", "H 0.212 -0.701 3.213", "H -0.214 -0.031 -3.090", "H -0.475 1.584 -1.612"], "held point 2": ["F -3.012 1.445 2.721", "Ge -1.429 0.684 2.312", "Ge 2.232 -0.449 1.175", "O -1.620 0.319 0.573", "O -0.465 -0.293 -2.959", "O -0.012 1.705 -1.101", "O -0.636 -1.911 -0.727", "H -0.402 1.782 2.568", "H -1.427 -0.619 3.103", "H 2.257 0.738 0.077", "H 3.829 -0.637 1.108", "H 1.983 -1.580 0.046", "H -1.082 0.925 -0.008", "H -0.513 -0.968 -2.237", "H 0.309 -0.541 -3.487", "H -0.120 1.070 -1.851", "H 0.842 1.450 -0.698", "H 0.299 -1.924 -0.441", "H -1.035 -1.197 -0.175"], "intermediate 2": ["F -1.715 0.123 -2.045", "Ge -0.622 -1.298 -2.291", "Ge 0.408 -1.611 1.882", "O 0.826 -0.905 -1.325", "O 1.522 1.736 -1.041", "O -2.267 1.368 0.445", "O 0.277 2.045 1.403", "H -1.403 -2.477 -1.718", "H -0.250 -1.231 -3.767", "H 1.178 -2.651 2.821", "H -1.031 -1.887 2.519", "H 0.718 -0.348 2.827", "H 0.716 -1.179 -0.357", "H 1.320 0.783 -1.204", "H 2.490 1.788 -1.012", "H -1.381 1.619 0.795", "H -2.076 0.924 -0.401", "H 0.506 1.243 1.909", "H 0.784 1.958 0.559"], "saddle 1": ["F 1.211 -1.167 -2.735", "Ge 1.711 -1.120 -0.995", "Ge -1.655 -2.229 1.163", "O 0.385 -0.317 -0.159", "O -0.352 3.486 0.128", "O -1.151 1.395 -1.580", "O 0.995 1.560 1.680", "H 2.987 -0.272 -1.010", "H 1.839 -2.601 -0.618", "H -2.830 -1.581 1.986", "H -1.111 -3.261 2.220", "H -2.473 -3.196 0.227", "H -0.455 -1.123 0.381", "H -0.678 2.849 -0.546", "H 0.163 2.912 0.737", "H -0.794 1.436 -2.480", "H -0.570 0.739 -1.106", "H 1.959 1.652 1.698", "H 0.820 0.840 1.013"], "the products' complex": ["F -2.031 -2.811 -1.569", "Ge -0.683 -2.061 -0.318", "Ge 2.079 1.763 -1.105", "O -1.822 1.620 0.419", "O -0.292 0.659 2.575", "O 0.556 -1.220 0.901", "O -0.964 -0.464 -1.190", "H 0.357 -3.000 -0.952", "H -1.623 -2.420 0.842", "H 3.328 2.626 -1.366", "H 1.552 2.042 0.311", "H 2.457 0.276 -1.229", "H -1.355 1.385 1.250", "H -0.798 0.206 3.265", "H -1.547 0.900 -0.196", "H 0.995 2.107 -2.141", "H 1.349 -0.904 0.441", "H 0.037 -0.072 1.971", "H -1.595 -0.632 -1.908"]}, "run_times": ["search by a learned potential (OrbMol-v2) plus a model of solvation, 2 runs (11 to 19 atoms): 298 to 951 s each on 16 vCPUs (AMD EPYC).", "convergence of saddles, with the descents to their ends, by B3LYP-D4 in C-PCM water, in PySCF, 5 runs (19 atoms): 442 to 531 s each on 8 vCPUs (AMD EPYC, Intel Xeon).", "relaxation of the lowest candidates by B3LYP-D4 in C-PCM water, in PySCF, 4 runs (19 atoms): 269 to 317 s each on 8 vCPUs (AMD EPYC, Intel Xeon).", "vibrations by B3LYP-D4 in C-PCM water, in PySCF, 7 runs (19 atoms): 305 to 544 s each on 16 vCPUs (AMD EPYC, Intel Xeon).", "search by a learned potential (OrbMol-v2) plus a model of solvation, 4 runs (3 to 8 atoms): 10 to 151 s each on 4 vCPUs (AMD EPYC).", "relaxation of the lowest candidates by B3LYP-D4 in C-PCM water, in PySCF, 5 runs (3 to 11 atoms): 17 to 108 s each on 4 vCPUs (AMD EPYC).", "vibrations by B3LYP-D4 in C-PCM water, in PySCF, 5 runs (3 to 11 atoms): 7 to 101 s each on 4 vCPUs (AMD EPYC).", "def2-TZVPD single points in PySCF, in four functionals in SMD water, and in ωB97M-V also in C-PCM and a vacuum, 12 runs (3 to 19 atoms): 18 to 440 s each on 4 vCPUs (AMD EPYC)."]}